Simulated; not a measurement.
{"formula": "CrPd12Al3", "space_group": "P4/mmm", "property": "Bader charges", "method": {"name": "r²SCAN, with Bader's analysis of the density", "program": "our DFT code", "known_error": "In our tests on over 100 crystals, our DFT code's and VASP's mean charges of an element differed by 0.01 e in the median, and by about 0.3 e at most, in perchlorates, where our DFT code's match a calculation with all the electrons."}, "notes": ["Sites are numbered by element in the order of the structure's list, and are given only where an element's atoms differ by 0.05 e or more.", "A Bader charge is not an oxidation state: in a salt it's usually smaller, and in an alloy it also counts how the atoms share the space.", "Our own script averages the atoms' charges, and gives any maximum of the density on a bond between two like atoms of a non-metal or metalloid to those atoms.", "Electrons between the atoms, as in an electride, count as an atom's unless the density has a maximum there.", "The remaining notes are on the crystal's structure and ground state.", "r²SCAN puts the magnetic metals Cr, Fe and Co too low in energy beside many of their compounds, so one that has been made can seem unstable, most of all where that element is among its competing phases.", "r²SCAN can give a metal moments that are too large, or that the real one lacks, and can choose the wrong order."], "values": {"mean_charges_e": {"Cr": 1.03, "Pd": -0.52, "Al": 1.74}, "charges_of_unlike_sites_e": {"Pd1": -0.36, "Pd2": -0.57, "Pd3": -0.55, "Pd4": -0.45, "Pd5": -0.61}, "mean_basin_volumes_Å3": {"Cr": 10.7, "Pd": 16.7, "Al": 7.3}}, "structure": {"cell": {"a": 3.884, "c": 15.448}, "sites": [["Cr", "1a", 0, 0, 0], ["Pd", "1c", 0.5, 0.5, 0], ["Pd", "1d", 0.5, 0.5, 0.5], ["Pd", "2h", 0.5, 0.5, 0.2502], ["Pd", "4i", 0, 0.5, 0.1266], ["Pd", "4i", 0, 0.5, 0.3752], ["Al", "1b", 0, 0, 0.5], ["Al", "2g", 0, 0, 0.2529]], "relaxed_in": "r²SCAN", "starting_structure": "a calculated one from the Alexandria database"}, "ground_state": {"method": "r²SCAN", "program": "our DFT code", "energy_above_hull_meV_per_atom": 36, "magnetic_order": "antiferromagnetic"}, "run_times": {"this_property": ["Our DFT code, r²SCAN single point with Bader charges (32 atoms, 400 k-points, spin-polarised): 5.3 min on 16 vCPUs (Intel Xeon)."]}}